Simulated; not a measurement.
{"formula": "SrTiTaIr2", "space_group": "I-4m2", "property": "optical response and colour of a metal", "method": {"name": "r²SCAN", "program": "dft", "known_error": "In our tests on 21 metals, its reflectance near 633 nm missed the measured one by 4 percentage points in the median, but by 19 to 28 in copper, TiN and AuAl₂, and in an earlier test by 38 in VN."}, "notes": ["The spectrum is that of independent particles, without local fields or spin–orbit coupling. The free electrons' damping isn't calculated, but taken as 0.1 eV. The transitions between bands are smeared by 0.1 eV, and their lifetimes, which would smooth peaks and dips, are left out.", "A reflectance is a flat surface's at normal incidence, and the colour is that of its mirror reflection in daylight. They and ε are means over polarisations. The film is free-standing and has that mean ε, and the sunlight is AM1.5G. The sphere is far smaller than the wavelength, and a value for a range is a mean over photon energy.", "The lowest plasmon is taken as the first energy at which ε₁ rises through zero with an ε₂ under 2, or under 5 if that zero is sharp. The strongest peak of energy loss can lie far higher. Over 8 eV ε₁ often grazes zero, so the plasmon can be many eV wide, and another zero could have counted. Its energy hasn't been tested against measurement."], "structure": {"cell": {"a": 4.4, "c": 10.704}, "sites": [["Sr", "2a", 0, 0, 0], ["Ti", "2c", 0, 0.5, 0.25], ["Ta", "2d", 0, 0.5, 0.75], ["Ir", "4e", 0, 0, 0.3754]], "relaxed_in": "r²SCAN", "starting_structure": "a calculated one from the Alexandria database"}, "values": {"unscreened_plasma_energy_of_free_electrons_eV": 3.04, "polarisation_of_plasmon_and_onset": "none, as they are those of the mean ε", "lowest_plasmon_eV": 13.54, "interband_onset_eV": null, "reflectance_percent": {"450 nm": 44, "550 nm": 41, "633 nm": 45, "650 nm": 45}, "permittivity_at_633_nm": {"ε1": 4.4, "ε2": 16}, "interband_ε2": {"0.5 eV": 61, "0.75 eV": 39, "1 eV": 17, "1.25 eV": 13, "1.5 eV": 15, "2 eV": 15, "3 eV": 11, "5 eV": 12}, "colour_CIELAB": {"L*": 71, "a*": 2, "b*": -1, "C*": 2}, "sunlight_absorbed_by_an_opaque_piece_percent": 51, "daylight_through_a_10_nm_film_percent": 31, "width_of_hyperbolic_range_eV": 0.0, "absorption_of_a_small_sphere_in_water_um2_per_um3": {"400 to 700 nm": 14, "700 to 1350 nm": 7.6}, "mean_interband_ε2_from_800_to_2500_nm": 26}, "ground_state": {"method": "r²SCAN", "program": "dft", "energy_above_hull_meV_per_atom": 20, "magnetic_order": "none"}, "notes_on_the_results": {"notes": ["The free electrons' plasma energy is 3.04 eV (3.0 across c and 3.1 along c). The mean ε₁ first rises through zero at 1.19 eV, but with an ε₂ of 14 that is too damped to count as a plasmon. The lowest zero that is sharp, or has little loss, is the plasmon at 13.54 eV.", "Up to 8 eV, the mean ε₂ of the transitions between bands has local peaks of 17 at 1.7 eV and 15 at 4.1 eV. It is already over 1 at 0.3 eV, the lowest energy that is looked at, so no onset is given. A clear window, in which it stays under 1 just above the plasmon, is looked for only where the plasmon lies under 5 eV.", "At 633 nm, by axis, ε is 6.7 + 12i across c and −0.11 + 23i along c. Depending on the polarisation, it reflects 40% across c and 56% along c, a contrast of 16 points.", "Between 0.5 and 5 eV, a small sphere of it in water absorbs with its most prominent peak at 1.24 eV, where its cross-section for each volume is 8.7 μm² per μm³ and ε is 1.3 + 12i for the polarisation that absorbs most. By 5 eV that cross-section has risen further, to 40. The sphere's plasmon needs ε₁ near −3.5 and a small ε₂.", "From 2.40 eV to 2.99 eV, ε₁ is negative for one polarisation and positive for another, and that is the widest of several such stretches. But to count as hyperbolic it has to be larger in size than ε₂ in both, and no such range is 0.05 eV wide. Within that stretch it comes nearest at 2.68 eV, where ε is 8.1 + 12i across c and −4.3 + 13i along c."]}, "run_times": {"this_property": ["r²SCAN single point with independent-particle optics (5 atoms, 576 k-points, 91 bands, k·p interpolation between the k-points): 52 s on 4 vCPUs (AMD EPYC)."]}}